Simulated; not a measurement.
{"material": "Cd(0001) on Sc-ended ScB₂(0001) (aluminium diboride structure)", "family": "metal films on borides", "design": {"metal": "Cd(0001)", "substrate": "ScB2(0001):Sc"}, "interface": "Cd(0001) on Sc-ended ScB₂(0001) (aluminium diboride structure)", "metal_structure": "hcp", "model": "A clean film on a clean face, at 0 K. It is strained to a common cell with at least six of its atoms to a layer, and never to a smaller one or a multiple of that, even where the two lattices match, so it usually meets the face at many different sites. The work of adhesion is the work to part them, or twice the metal's surface energy if that is less. The contact angle follows from it by the Young–Dupré equation.", "method": "r²SCAN+rVV10 with PAW at 450 eV, in the DFT code. The learned potential PET-MAD searched for the face's reconstruction and the film's placing, and DFT relaxed the lowest that it found, with the ceramic's lower half held and the film's outer layers rigid. There is no dipole correction. Each material's crystal and surface energy, and an insulator's band edges, were calculated once beforehand, and aren't among this design's timed runs.", "check_against_measurements": {"summary": "The work of adhesion was compared with published wetting, mostly read at second hand (Samsonov 1973, Passerone 2006 and 2007, and others). Nearly all is of liquid drops, whose works were divided by 0.78, the median ratio of the liquids' measured tensions to the calculated surface energies. On 18 pairs, changes were 1.21 J/m² off, against 1.36 for predicting none. All 18 were calculated to wet fully, though 13 were measured at over 90°, perhaps on oxidised faces. Each value is then twice the metal's surface energy, whatever the substrate. With one disputed pair, Cu on TiB₂, the method is no better than predicting no change. The height is unchecked. Those pairs are all on TiB₂, ZrB₂ and HfB₂, so the other borides are unchecked, as are films of Sb, Bi and compounds.", "properties": {"work of adhesion": {"bar": "missed, with an error in a change of 1.21 J/m² where at most 0.45 was allowed, and 55% of signs right where 80% were needed", "least_change_taken_as_resolved": "1.3 J/m²"}}}, "warnings": ["This face's ending names its highest atoms, or an ionic crystal's highest cation, which needn't make up its whole outer plane."], "work_of_adhesion_J_per_m2": 0.92, "work_to_part_J_per_m2": 2.13, "work_to_part_before_sides_relax_J_per_m2": 2.29, "work_to_part_by_PET_MAD_J_per_m2": 1.98, "given_back_as_sides_relax_J_per_m2": {"film": 0.11, "ceramic": 0.04}, "contact_angle_degrees": 0, "metal_surface_energy_J_per_m2": 0.46, "ceramic_surface_energy_mean_of_both_faces_J_per_m2": 3.67, "first_layer_above_highest_ceramic_atom_angstrom": 2.61, "first_layer_to_nearest_ceramic_atom": {"Cd–B": {"least_angstrom": 4.26, "mean_angstrom": 4.4, "film_atoms": 9, "film_atoms_near_the_least": 8, "near_means_within_angstrom": 0.35}, "Cd–Sc": {"least_angstrom": 2.94, "mean_angstrom": 2.98, "film_atoms": 9, "film_atoms_near_the_least": 9, "near_means_within_angstrom": 0.35}}, "in_the_top_angstrom_of_a_cell_of_the_bare_face": "1 Sc", "area_angstrom2": 68.3, "film_principal_strains": [0.0671, -0.0686], "angle_as_laid_between_film_shortest_in_plane_bond_and_face_shortest_repeat_degrees": 17.0, "k_mesh": [3, 3, 1], "crystals": ["ScB₂ is indexed in P6/mmm, with a = 3.139 Å, c = 3.518 Å, as DFT relaxed it. It started from the Crystallography Open Database's entry 1510831, which PET-MAD relaxed first."], "structure_relaxed_by_PET_MAD": {"cell_angstrom": [[-7.849, -2.719, 0.0], [1.57, -8.156, 0.0], [0.0, 0.0, 30.73]], "elements": ["B", "B", "B", "B", "B", "B", "B", "B", "B", "B", "B", "B", "B", "B", "B", "B", "Sc", "Sc", "Sc", "Sc", "Sc", "Sc", "Sc", "Sc", "B", "B", "B", "B", "B", "B", "B", "B", "B", "B", "B", "B", "B", "B", "B", "B", "Sc", "Sc", "Sc", "Sc", "Sc", "Sc", "Sc", "Sc", "B", "B", "B", "B", "B", "B", "B", "B", "B", "B", "B", "B", "B", "B", "B", "B", "Sc", "Sc", "Sc", "Sc", "Sc", "Sc", "Sc", "Sc", "Cd", "Cd", "Cd", "Cd", "Cd", "Cd", "Cd", "Cd", "Cd", "Cd", "Cd", "Cd", "Cd", "Cd", "Cd", "Cd", "Cd", "Cd", "Cd", "Cd", "Cd", "Cd", "Cd", "Cd", "Cd", "Cd", "Cd", "Cd", "Cd", "Cd", "Cd", "Cd", "Cd", "Cd", "Cd", "Cd"], "positions_angstrom": [[-4.713, -6.345, 5.5], [-6.283, -3.626, 5.5], [-1.574, -6.345, 5.5], [-3.143, -3.626, 5.5], [-3.143, -9.064, 5.5], [-0.004, -3.626, 5.5], [-1.574, -0.907, 5.5], [-6.283, -9.064, 5.5], [-3.14, -7.254, 5.5], [-4.71, -4.535, 5.5], [-0.0, -7.254, 5.5], [-1.57, -4.535, 5.5], [-3.14, -1.816, 5.5], [-6.279, -7.254, 5.5], [-0.0, -1.816, 5.5], [-4.71, -9.973, 5.5], [-4.711, -8.158, 7.097], [-6.28, -5.439, 7.097], [-1.571, -8.158, 7.097], [-3.141, -5.439, 7.097], [-4.711, -2.72, 7.097], [-0.002, -5.439, 7.097], [-1.571, -2.72, 7.097], [-0.002, -0.002, 7.097], [-4.709, -6.344, 8.917], [-6.279, -3.625, 8.917], [-1.57, -6.344, 8.917], [-3.139, -3.625, 8.917], [-3.139, -9.063, 8.917], [-0.0, -3.625, 8.917], [-1.57, -0.906, 8.917], [-6.279, -9.063, 8.917], [-3.139, -7.25, 8.917], [-4.709, -4.531, 8.917], [-0.0, -7.25, 8.917], [-1.57, -4.531, 8.917], [-3.139, -1.812, 8.917], [-6.279, -7.25, 8.917], [-0.0, -1.812, 8.917], [-4.709, -9.969, 8.917], [-4.708, -8.154, 10.673], [-6.275, -5.43, 10.672], [-1.574, -8.156, 10.67], [-3.141, -5.431, 10.674], [-4.709, -2.715, 10.684], [-0.001, -5.433, 10.665], [-1.572, -2.714, 10.672], [0.002, 0.003, 10.671], [-4.704, -6.337, 12.465], [-6.271, -3.617, 12.484], [-1.572, -6.341, 12.452], [-3.137, -3.621, 12.486], [-3.151, -9.067, 12.483], [0.005, -3.621, 12.453], [-1.575, -0.908, 12.457], [-6.284, -9.062, 12.454], [-3.145, -7.248, 12.46], [-4.698, -4.522, 12.486], [-0.004, -7.248, 12.448], [-1.567, -4.527, 12.461], [-3.144, -1.818, 12.482], [-6.278, -7.246, 12.453], [0.006, -1.81, 12.459], [-4.709, -9.97, 12.48], [-4.751, -8.129, 14.166], [-6.262, -5.439, 14.152], [-1.583, -8.145, 14.136], [-3.098, -5.454, 14.18], [-4.707, -2.708, 14.248], [0.003, -5.434, 14.137], [-1.528, -2.702, 14.164], [1.529, -8.164, 14.146], [-11.135, -10.836, 16.736], [-5.8, -9.577, 16.747], [-11.038, -13.615, 17.369], [-8.47, -12.03, 16.732], [-5.662, -12.393, 16.738], [-10.842, -16.445, 16.772], [-8.412, -14.851, 16.832], [-5.429, -15.174, 16.798], [-8.792, -9.248, 16.757], [-5.48, -8.421, 19.526], [-7.912, -10.304, 19.504], [-5.049, -11.161, 19.711], [-10.324, -12.048, 19.77], [-7.408, -13.04, 19.39], [-4.5, -13.873, 19.528], [-9.838, -14.823, 19.776], [-6.908, -15.753, 19.612], [-10.919, -9.355, 19.387], [-10.878, -10.776, 22.444], [-5.471, -9.87, 22.444], [-10.355, -13.495, 22.444], [-7.913, -11.683, 22.444], [-4.948, -12.589, 22.444], [-9.832, -16.214, 22.444], [-7.39, -14.402, 22.444], [-4.425, -15.308, 22.444], [-8.436, -8.964, 22.444], [-4.832, -8.36, 25.23], [-7.273, -10.172, 25.23], [-4.308, -11.078, 25.23], [-9.715, -11.985, 25.23], [-6.75, -12.891, 25.23], [-3.785, -13.797, 25.23], [-9.192, -14.704, 25.23], [-6.227, -15.61, 25.23], [-10.238, -9.266, 25.23]]}, "structure_relaxed_by_DFT": {"cell_angstrom": [[-7.849, -2.719, 0.0], [1.57, -8.156, 0.0], [0.0, 0.0, 30.73]], "elements": ["B", "B", "B", "B", "B", "B", "B", "B", "B", "B", "B", "B", "B", "B", "B", "B", "Sc", "Sc", "Sc", "Sc", "Sc", "Sc", "Sc", "Sc", "B", "B", "B", "B", "B", "B", "B", "B", "B", "B", "B", "B", "B", "B", "B", "B", "Sc", "Sc", "Sc", "Sc", "Sc", "Sc", "Sc", "Sc", "B", "B", "B", "B", "B", "B", "B", "B", "B", "B", "B", "B", "B", "B", "B", "B", "Sc", "Sc", "Sc", "Sc", "Sc", "Sc", "Sc", "Sc", "Cd", "Cd", "Cd", "Cd", "Cd", "Cd", "Cd", "Cd", "Cd", "Cd", "Cd", "Cd", "Cd", "Cd", "Cd", "Cd", "Cd", "Cd", "Cd", "Cd", "Cd", "Cd", "Cd", "Cd", "Cd", "Cd", "Cd", "Cd", "Cd", "Cd", "Cd", "Cd", "Cd", "Cd", "Cd", "Cd"], "positions_angstrom": [[-4.713, -6.345, 5.5], [-6.283, -3.626, 5.5], [-1.574, -6.345, 5.5], [-3.143, -3.626, 5.5], [-3.143, -9.064, 5.5], [-0.004, -3.626, 5.5], [-1.574, -0.907, 5.5], [-6.283, -9.064, 5.5], [-3.14, -7.254, 5.5], [-4.71, -4.535, 5.5], [-0.0, -7.254, 5.5], [-1.57, -4.535, 5.5], [-3.14, -1.816, 5.5], [-6.279, -7.254, 5.5], [-0.0, -1.816, 5.5], [-4.71, -9.973, 5.5], [-4.711, -8.158, 7.097], [-6.28, -5.439, 7.097], [-1.571, -8.158, 7.097], [-3.141, -5.439, 7.097], [-4.711, -2.72, 7.097], [-0.002, -5.439, 7.097], [-1.571, -2.72, 7.097], [-0.002, -0.002, 7.097], [-4.709, -6.344, 8.917], [-6.279, -3.625, 8.917], [-1.57, -6.344, 8.917], [-3.139, -3.625, 8.917], [-3.139, -9.063, 8.917], [0.0, -3.625, 8.917], [-1.57, -0.906, 8.917], [-6.279, -9.063, 8.917], [-3.139, -7.25, 8.917], [-4.709, -4.531, 8.917], [0.0, -7.25, 8.917], [-1.57, -4.531, 8.917], [-3.139, -1.812, 8.917], [-6.279, -7.25, 8.917], [0.0, -1.812, 8.917], [-4.709, -9.969, 8.917], [-4.71, -8.157, 10.646], [-6.276, -5.436, 10.647], [-1.575, -8.16, 10.646], [-3.142, -5.437, 10.648], [-4.71, -2.72, 10.657], [-0.002, -5.438, 10.641], [-1.572, -2.72, 10.646], [0.0, -0.001, 10.645], [-4.705, -6.342, 12.445], [-6.271, -3.62, 12.456], [-1.577, -6.342, 12.433], [-3.139, -3.624, 12.463], [-3.154, -9.068, 12.453], [-0.0, -3.624, 12.437], [-1.576, -0.909, 12.434], [-6.283, -9.068, 12.436], [-3.151, -7.248, 12.444], [-4.699, -4.525, 12.459], [-0.006, -7.253, 12.432], [-1.572, -4.527, 12.442], [-3.147, -1.819, 12.453], [-6.281, -7.25, 12.435], [0.003, -1.815, 12.434], [-4.712, -9.97, 12.459], [-4.766, -8.137, 14.122], [-6.265, -5.442, 14.09], [-1.592, -8.151, 14.076], [-3.102, -5.459, 14.137], [-4.701, -2.707, 14.157], [-0.004, -5.443, 14.077], [-1.528, -2.704, 14.112], [1.53, -8.18, 14.087], [-11.208, -10.896, 16.708], [-5.908, -9.681, 16.734], [-11.157, -13.698, 17.127], [-8.513, -11.983, 16.689], [-5.778, -12.53, 16.68], [-10.833, -16.494, 16.737], [-8.402, -14.786, 16.794], [-5.377, -15.266, 16.738], [-8.927, -9.208, 16.666], [-5.788, -8.464, 19.404], [-8.239, -10.36, 19.345], [-5.342, -11.202, 19.435], [-10.648, -12.12, 19.499], [-7.67, -13.086, 19.315], [-4.746, -13.904, 19.37], [-10.109, -14.877, 19.52], [-7.144, -15.792, 19.4], [-11.189, -9.41, 19.332], [-10.733, -10.73, 22.124], [-5.326, -9.824, 22.124], [-10.21, -13.449, 22.124], [-7.768, -11.636, 22.124], [-4.803, -12.543, 22.124], [-9.686, -16.168, 22.124], [-7.244, -14.355, 22.124], [-4.28, -15.262, 22.124], [-8.291, -8.918, 22.124], [-4.686, -8.314, 24.91], [-7.128, -10.126, 24.91], [-4.163, -11.032, 24.91], [-9.57, -11.939, 24.91], [-6.605, -12.845, 24.91], [-3.64, -13.751, 24.91], [-9.047, -14.657, 24.91], [-6.082, -15.564, 24.91], [-10.093, -9.22, 24.91]]}, "work_of_adhesion_is_capped": "The calculated work to part is larger than the metal's own work of cohesion, so the work of adhesion is the latter. The work to part is the interface's, and a margin of under about 0.1 J/m² doesn't settle which would break first.", "run_times": ["search of a film's placings with PET-MAD (108 atoms): 58 s on 16 vCPUs (AMD EPYC).", "r²SCAN+rVV10 relaxation of a slab, 5 runs (36 to 108 atoms): 70 to 443 s each on 16 vCPUs (AMD EPYC)."]}